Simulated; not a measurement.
{"formula": "WO2Cl2", "space_group": "Pmc2_1", "property": "Seebeck coefficient against doping and temperature", "of": {"carriers": "holes"}, "method": {"name": "Boltzmann equation at a constant relaxation time, on r²SCAN's bands with spin–orbit coupling and without rVV10", "program": "The DFT code and BoltzTraP2 26.3.1", "known_error": "In our only tests with gaps over 1 eV in r²SCAN, on three oxides and TiCoSb, whose gaps reach 2.2 eV, it fell short of all 14 measured coefficients, typically by a third."}, "notes": ["BoltzTraP2 interpolated the bands from 245 k-points that symmetry leaves distinct, and misses further points near the edges by about 3 meV.", "Each mass is that of one parabolic band with as many holes and the same conductivity or Seebeck coefficient.", "The values without an axis are for grains of all orientations side by side.", "While one sign of carrier conducts, the coefficient depends on how the relaxation time changes with energy, and not on its length. The second set of values has scattering in proportion to the density of states, which in doped crystals missed measurements by more, nearly always falling short, and sometimes had the wrong sign.", "Doping only moves the Fermi level in the static crystal's bands, which is crude at 10²¹ per cm³. Phonon drag and polarons are left out, and whether the crystal can be so doped or so heated isn't calculated.", "The remaining notes are on the crystal's structure and ground state.", "The gap in r²SCAN+rVV10 is typically 20 to 30% too narrow, by our tests."], "caution": "Some of these results are doubtful; see the notes after them.", "values": {"net_doping_per_cm3": [1e+18, 1e+19, 1e+20, 1e+21], "seebeck_coefficient_microvolt_per_K": {"300 K": [729, 532, 338, 169], "600 K": [830, 632, 434, 240], "900 K": [874, 675, 477, 280]}, "seebeck_coefficient_with_scattering_by_density_of_states_microvolt_per_K": {"300 K": [608, 410, 218, 68], "600 K": [739, 541, 344, 160], "900 K": [810, 612, 414, 223]}, "seebeck_coefficient_by_axis_microvolt_per_K": {"a": {"300 K": [751, 553, 358, 180], "600 K": [837, 638, 440, 245], "900 K": [871, 673, 475, 277]}, "b": {"300 K": [827, 629, 435, 248], "600 K": [892, 694, 495, 296], "900 K": [919, 721, 522, 323]}, "c": {"300 K": [701, 504, 310, 140], "600 K": [799, 601, 403, 210], "900 K": [848, 649, 451, 255]}}, "conductivity_over_relaxation_time_1e18_per_ohm_m_s": {"300 K": [0.011, 0.11, 1.1, 9.2], "600 K": [0.0069, 0.069, 0.69, 6.4], "900 K": [0.0051, 0.051, 0.5, 4.8]}, "conductivity_over_relaxation_time_by_axis_1e18_per_ohm_m_s": {"a": {"300 K": [0.01, 0.1, 1.0, 9.8], "600 K": [0.0074, 0.074, 0.74, 7.0], "900 K": [0.0055, 0.055, 0.54, 5.2]}, "b": {"300 K": [0.0032, 0.032, 0.33, 3.8], "600 K": [0.0039, 0.039, 0.39, 4.0], "900 K": [0.0037, 0.037, 0.37, 3.7]}, "c": {"300 K": [0.019, 0.19, 1.8, 14], "600 K": [0.0095, 0.095, 0.93, 8.3], "900 K": [0.006, 0.06, 0.6, 5.6]}}, "fermi_level_below_the_valence_band_top_eV": {"300 K": [-0.14, -0.08, -0.02, 0.05], "600 K": [-0.37, -0.25, -0.13, -0.01], "900 K": [-0.62, -0.44, -0.26, -0.08]}, "conductivity_mass_in_electron_masses": {"300 K": [2.6, 2.6, 2.6, 3.1], "600 K": [4.1, 4.1, 4.1, 4.4], "900 K": [5.6, 5.6, 5.6, 5.9]}, "seebeck_mass_in_electron_masses": {"300 K": [6.2, 6.2, 6.4, 7.3], "600 K": [6.8, 6.8, 6.8, 6.8], "900 K": [6.3, 6.3, 6.3, 6.2]}, "highest_power_factor_over_relaxation_time_1e10_W_per_m_K2_s": {"300 K": 26, "600 K": 37, "900 K": 38}, "doping_at_that_power_factor_per_cm3": {"300 K": 1e+21, "600 K": 1e+21, "900 K": 1e+21}, "seebeck_coefficient_at_that_power_factor_microvolt_per_K": {"300 K": 169, "600 K": 240, "900 K": 280}, "gap_of_these_bands_eV": 2.39}, "structure": {"cell": {"a": 7.978, "b": 3.865, "c": 7.623}, "sites": [["W", "2a", 0, 0.0554, 0], ["O", "2a", 0, 0.0071, 0.2308], ["O", "2a", 0, 0.4925, 0.483], ["Cl", "4c", 0.2838, 0.0165, 0.4664]], "relaxed_in": "r²SCAN+rVV10", "starting_structure": "a calculated one from the Materials Project"}, "ground_state": {"method": "r²SCAN+rVV10", "program": "dft", "energy_above_hull_meV_per_atom": 17, "magnetic_order": "none"}, "notes_on_the_results": {"notes": ["The bands have a gap of 2.39 eV, against a gap of 2.48 eV without spin–orbit coupling.", "Within 0.3 eV of their top, the valence bands have maxima at the zone-boundary point k = (0.5, 0.5, 0) (one valley), at the zone-boundary point k = (0, 0.5, 0.5) (one valley, 0.05 eV lower), at the zone-boundary point k = (0.5, 0, 0) (one valley, 0.07 eV lower), at the zone-boundary point k = (0, 0.5, 0.5) (one valley, 0.07 eV lower) and further off at other points. Here k is in the reciprocal axes of the conventional cell. Valleys with a barrier of under 15 meV between them count as one.", "The highest power factor is sought among the dopings of 10¹⁷ to 10²¹ per cm³ that give the coefficient the carriers' own sign, and leave the Fermi level within 0.5 eV of the gap. At 300, 600 and 900 K it is still rising at one of those limits.", "The remaining notes are on the crystal's structure and ground state.", "The crystal lies 17 meV per atom above another structure of this formula, one from our own calculations in space group Cc."]}, "run_times": {"this_property": ["r²SCAN single point, 2 runs (10 atoms): 11 s (40 k-points) and 18 s (160 k-points) on 4 vCPUs (AMD EPYC).", "r²SCAN single point with band energies, 2 runs (10 atoms, 40 k-points): 12 s (bands at 20 k-points) and 24 s (bands at 69 k-points) on 4 vCPUs (AMD EPYC).", "r²SCAN+SOC single point with band energies, 3 runs (10 atoms, 40 k-points): from 13 s (bands at 39 k-points) to 1.7 min (bands at 132 k-points) on 16 vCPUs (Intel Xeon), summing to 2.9 min.", "BoltzTraP2, band interpolation and Boltzmann transport (10 atoms, 28 bands, 245 irreducible k-points): 7 s on 4 vCPUs (Intel Xeon).", "BoltzTraP2, band interpolation and search for valleys (10 atoms, 28 bands, 245 irreducible k-points): 3 s on 4 vCPUs (Intel Xeon).", "Together these used 51 vCPU-minutes."]}}